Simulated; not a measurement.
{"property": "capture of carriers at a defect's level", "host": "Hf₀.₅Zr₀.₅O₂ in hafnia's polar orthorhombic form, with Hf and Zr in alternate (001) planes", "formula": "HfZrO4", "space_group": "Pc", "defect": "Si on a site of Hf next to W on a site of Hf", "symbol": "Si_Hf–W_Hf", "level": "(-2/-3)", "method": "Every value is calculated by DFT, and not measured, in our plane-wave PAW DFT code. Each is under its method's name: the screened hybrid HSE06; DD-r²SCAN, which is r²SCAN with a share of 1/ε∞ = 0.205 of unscreened exact exchange; the middle-range hybrid HISS; or plain r²SCAN, whose gap is too narrow. The cell has 144 sites, on r²SCAN's lattice, with one mean-value k-point and smooth cutoffs centred on 510 eV (HSE06 and HISS) and 540 eV (DD-r²SCAN and r²SCAN). Each charge's start came from a search of many sites, shapes and spins in r²SCAN and HSE06, on an earlier build. HSE06 relaxed those starts. To find two states that a downhill path joins, one charge's structure is then given the other charge and relaxed. Each method relaxed both states at those spins, and followed each along the line through the minima, with closed shells kept unpolarised. Lower electronic states were searched for at both minima's structures, and not at the other points. The points take a looser SCF tolerance than the default, which moved a test's energy by under 0.2 meV. Where the carrier leaves its orbital on the defect, the difference of the two curves is extended as a straight line. Levels have Kumagai and Oba's correction (Phys. Rev. B 89, 195205), and count from that method's own band edges. The ions beyond the cell are added, as a second vibration that a point charge displaces, to the relaxation energies, Huang–Rhys factors, light, barriers and cross-sections. Cross-sections follow Alkauskas, Yan and Van de Walle (Phys. Rev. B 90, 075202), on each method's anharmonic curves. All take HSE06's electron–phonon coupling with the bands within 26 meV of the edge, uncorrected for the cell's charge, and a point charge's Sommerfeld factor at HSE06's harmonic mean mass. That analysis is by our own code. There is no spin–orbit coupling, dispersion term, vibrational entropy or narrowing of the gap by vibrations.", "lab_check": {"result": "This kind missed most of the marks that were set before it was compared with measurements. Only its levels passed. The figures are HSE06's, mostly for Si, Ge and GaN, and no gate oxide or silicon nitride was checked.", "levels": "Passed in HSE06 and DD-r²SCAN, and missed in the other two. 55 of 57 were found, and missed by 0.13 eV on average (10% of the gap), and by up to 0.67. DD-r²SCAN's missed by 0.13, HISS's by 0.18 and r²SCAN's by 0.28. Differences within a host missed by 0.14 eV, which is 90% of their mean size, though those over 0.2 eV had the right sign in 93% of pairs. The only three in oxides (Ga₂O₃ and ZnO) were all about 0.4 eV too shallow (34 to 71% of their depth). HSE06's gaps of GaN and AlN are 8% too narrow, and the other hybrids' 5 to 16% too wide. Oxides' gaps may be further off.", "relaxation_energies": "Missed. 20 were too large by 0.17 eV on average (53% of the measured mean), as an offset and not a factor, and the other hybrids' were larger still. In GaN about 0.07 eV of that comes from how the measured ones are defined. Changes within a host were good to 28%, and those over 0.1 eV had the right sign in 96% of pairs. Ten phonon energies were 37% too low, largely as they leave out the ions beyond the cell.", "light": "Missed. All 16 energies were too low, by 0.45 eV on average (17%; DD-r²SCAN's missed by 12% and HISS's by 11%) and by up to 1.3 in ZnO, though changes over 0.2 eV within a host all had the right sign. Ten widths in GaN were within 11% on average, but their order was unreliable.", "cross_sections": "Missed badly. 30 of 44 got a value. The 16 that release under three times their relaxation energy were off by a median factor of 10, and by up to 10⁵. The other 14 were off by a median factor of about 6,000, and by up to 10¹⁰ or more, nearly all too low, as were all 7 at attractive centres.", "barriers": "Missed. The cross-sections' own had a value for only 11, which missed by 0.02 eV on average, or as much as their size. Of the 16 classical barriers on the curves, 8 were under 0.1 eV, and the rest were 0.12 to 2.3 eV. So a high barrier or a small cross-section here doesn't show that the real capture is slow."}, "known_error": "A random sample, of 69 levels of 25 defects, was repeated in HSE06 in a cell about twice as large, at one k-point. In gaps over 2 eV the levels moved by 0.3% of the gap on average, the relaxation energies by 1.5% of their mean and the barriers by 5% of theirs. In narrower gaps those were 1.3%, 7% and 27%, the last mostly in a few cases. Cross-sections typically moved under twofold, but at worst by over 10⁵ (in Ge). By the later, fuller set of those repeats, about one in nine distances between the minima, and one in seven Huang–Rhys factors, moved by 10% or more. Searching 26 crossings in all coordinates changed their barriers by about 20% of their mean, and lowered 5 by over 0.1 eV. In a small cell, VASP's HSE06 repeated 172 sums of the two relaxation energies to 0.3% of their mean in the wider gaps, and to 0.5% in the narrower. In one more it ended in another electronic state, and was 55% higher. A barrier that rests on an extended curve is rough. Searching 61 defects again, with three times the random moves, found a lower state at 7 of their 183 stable charges (4%).", "definitions": "Q is the mass-weighted distance along the straight line from the higher charge's minimum (x = 0) to the lower's (x = 1). A charge's relaxation energy is its energy at the other's structure above its own minimum. Its phonon energy is from the cell's curvature along Q about that minimum, and its Huang–Rhys factor counts the phonons in its relaxation. A barrier on the curves is the least classical energy at which the two states meet, with the carrier at its band's edge. Tunnelling or a crossing off the line can make a real activation energy far lower, and a repulsive centre's field adds to it. Marcus's is (released − λ)²/4λ, for the mean relaxation energy λ, where the two are within twofold. A capture is inverted if it releases more than the final charge's relaxation energy. Light's energies are vertical ones, between the level and that band's edge. They're given where they lie in the gap and both charges keep the carrier on the defect, and don't show that it glows. A width is at half height, for a Gaussian. It takes one vibration along the line for all those in the cell, and so is narrower than they would give wherever soft and stiff ones both take part. A cross-section is for direct capture by many phonons alone, into one final structure, and is the coefficient over √(3kT/m), with the density-of-states mass. It leaves out capture through excited or hydrogen-like states, other vibrations, Auger capture and light, so a real one can be far larger. The carrier is taken to be in its band, though many oxides trap holes by themselves. A host's atom between the sites, with an empty site beside it, has sometimes just swung aside by about 1 Å, with its bonds whole. A small v is a vacancy.", "notes_with_values_in_HSE06_unless_they_name_another_method": ["In this host HSE06 traps a hole with no defect, about 0.35 eV from its band's edge. So a defect binds one only by as much as its level is deeper than that.", "Some of these results are doubtful; see the notes after them."], "band_gap_eV": {"HSE06": 5.62, "DD-r²SCAN": 6.33, "HISS": 6.49, "r²SCAN": 4.47}, "level_above_valence_band_eV": {"HSE06": 5.56, "DD-r²SCAN": 5.92, "HISS": 6.18, "r²SCAN": 4.73}, "distance_between_the_minima_u½Å": {"HSE06": 2.85, "DD-r²SCAN": 2.77, "HISS": 2.34, "r²SCAN": 3.23}, "longest_move_of_an_atom_Å": {"HSE06": 0.25, "DD-r²SCAN": 0.25, "HISS": 0.21, "r²SCAN": 0.27}, "part_of_each_relaxation_energy_from_ions_beyond_the_cell_eV": 0.29, "states": [{"charge": -2, "net_spin_μB": 2, "structure_in_HSE06": "One Si lies 0.65 Å from a 7-fold site of Hf, with 4 O at 1.64 to 1.68 Å. One W lies 0.53 Å from a 7-fold site of Hf, with 6 O at 2.07 to 2.20 Å and 1 Zr at 2.86 Å. Those two atoms are 4.04 Å apart.", "relaxation_energy_eV": {"HSE06": 1.06, "DD-r²SCAN": 1.09, "HISS": 1.09, "r²SCAN": 1.02}, "phonon_energy_meV": {"HSE06": 30, "DD-r²SCAN": 32, "HISS": 37, "r²SCAN": 26}, "Huang_Rhys_factor": {"HSE06": 29.0, "DD-r²SCAN": 29.0, "HISS": 25.0, "r²SCAN": 31.0}}, {"charge": -3, "net_spin_μB": 1, "structure_in_HSE06": "One Si lies 0.72 Å from a 7-fold site of Hf, with 4 O at 1.64 to 1.67 Å. One W lies 0.53 Å from a 7-fold site of Hf, with 6 O at 2.07 to 2.20 Å and 1 Zr at 2.86 Å. Those two atoms are 4.06 Å apart.", "relaxation_is_a_rough_one_from_an_extended_curve_in": "HSE06, DD-r²SCAN, HISS and r²SCAN", "relaxation_energy_eV": {"HSE06": 0.9, "DD-r²SCAN": 0.88, "HISS": 1.01, "r²SCAN": 0.83}, "phonon_energy_meV": {"HSE06": 25, "DD-r²SCAN": 27, "HISS": 33, "r²SCAN": 20}, "Huang_Rhys_factor": {"HSE06": 27.0, "DD-r²SCAN": 25.0, "HISS": 25.0, "r²SCAN": 31.0}}], "electron_capture": {"reaction": "Si_Hf–W_Hf(-2) + e⁻ → Si_Hf–W_Hf(-3)", "centre": "repulsive", "energy_released_eV": {"HSE06": 0.06, "DD-r²SCAN": 0.41, "HISS": 0.32, "r²SCAN": -0.26}, "barrier_rests_on_an_extended_curve_in": "HSE06 and r²SCAN", "barrier_on_the_curves_eV": {"HSE06": 0.21, "DD-r²SCAN": 0.08, "HISS": 0.13, "r²SCAN": 0.37}, "Marcus's_barrier_eV": {"HSE06": 0.22, "DD-r²SCAN": 0.08, "HISS": 0.13, "r²SCAN": 0.38}, "absorbed_light_that_frees_the_carrier_eV": {"HSE06": 1.11, "DD-r²SCAN": 1.51, "HISS": 1.41, "r²SCAN": 0.76}, "direct_multiphonon_cross_section_at_300_K_cm²": {"HSE06": 1.7e-21, "DD-r²SCAN": 4.7e-19, "HISS": 3.8e-20, "r²SCAN": 1.9e-24}, "its_range_among_the_hybrids_in_decades": 2.4, "in_HSE06": {"coupling_eV_per_u½Å": 0.029, "coupling_taken_at": "Si_Hf–W_Hf(-3)", "Sommerfeld_factor_at_300_K": 0.0004, "coefficient_at_300_K_cm³_per_s": 1.5e-14, "cross_section_cm²": {"150 K": 1.1e-24, "450 K": 4.1e-20}, "its_activation_energy_near_300_K_eV": 0.23}}, "hole_capture": {"reaction": "Si_Hf–W_Hf(-3) + h⁺ → Si_Hf–W_Hf(-2)", "centre": "attractive", "energy_released_eV": {"HSE06": 5.56, "DD-r²SCAN": 5.92, "HISS": 6.18, "r²SCAN": 4.73}, "barrier_rests_on_an_extended_curve_in": "HSE06, DD-r²SCAN, HISS and r²SCAN", "barrier_on_the_curves_eV": {"HSE06": "over 2.5", "DD-r²SCAN": "over 2.5", "HISS": "over 2.5", "r²SCAN": "over 2.5"}, "Marcus's_barrier_eV": {"HSE06": "over 2.5", "DD-r²SCAN": "over 2.5", "HISS": "over 2.5", "r²SCAN": "over 2.5"}, "emitted_light_eV": {"HSE06": 4.51, "DD-r²SCAN": 4.82, "HISS": 5.08, "r²SCAN": 3.71}, "its_width_at_0_K_eV": {"HSE06": 0.5, "DD-r²SCAN": 0.51, "HISS": 0.53, "r²SCAN": 0.49}, "doubts_on_the_cross_section": "In HSE06 the capture releases over three times its relaxation energy, where one vibration gives far too little, and other routes usually take over. The coupling along the line is very weak, as it is where symmetry forbids it, so other vibrations, or a band just past the edge, may carry the capture. An attractive centre often captures much faster through its hydrogen-like states.", "direct_multiphonon_cross_section_at_300_K_cm²": {"HSE06": "under 1e-24", "DD-r²SCAN": "under 1e-24", "HISS": "under 1e-24", "r²SCAN": "under 1e-24"}, "in_HSE06": {"coupling_eV_per_u½Å": 0.003, "coupling_taken_at": "Si_Hf–W_Hf(-3)", "Sommerfeld_factor_at_300_K": 27.0}}, "agreement_between_methods": {"the_level_lies": {"in the gap's upper half": "HSE06, DD-r²SCAN and HISS", "outside the gap": "r²SCAN"}, "the_lower_barrier_on_the_curves_is": {"the electron's": "HSE06, DD-r²SCAN, HISS and r²SCAN"}, "the_electron's_capture_is": {"not inverted": "HSE06, DD-r²SCAN, HISS and r²SCAN"}, "the_hole's_capture_is": {"inverted": "HSE06, DD-r²SCAN, HISS and r²SCAN"}, "range_of_λ_among_the_hybrids_as_percent_of_its_mean": 8}, "atoms_in_HSE06": {"orbital_that_takes_the_carrier": "By Löwdin's projections at x = 0.5 and one k-point, which can make like atoms differ, it has 64% on Zr1 (mostly d), and 17% on the half of the atoms that is furthest from the defect.", "bonds_and_near_distances_that_change_most_Å_from_-2_to_-3": ["Zr1–O13 3.046 → 2.797", "Zr1–O12 2.093 → 2.295", "Zr1–O11 2.304 → 2.415", "Zr2–O12 2.452 → 2.348", "O14–Hf1 2.166 → 2.070", "Zr1–O4 2.212 → 2.297"], "columns": "atom | place at x = 0, in Å from the defect's middle | move to x = 1, in Å | moments at x = 0 and 1, in μB | Bader charges likewise", "about_those_places": "The cell is periodic, and some of these atoms lie nearer to each other, or to the defect's middle, by their images in the next cell than by these places."}, "curves_in_HSE06": {"columns": "x | Q in u½Å | the cell's energy in eV above its own minimum, of Si_Hf–W_Hf(-2) | of Si_Hf–W_Hf(-3). Brackets mark a point that the curve leaves out, as one charge's electrons are changing their state there or before it, and a dash one that wasn't obtained.", "points": ["-1.54 | -4.40 | 2.630 | (2.891)", "-1.17 | -3.34 | 1.425 | (1.710)", "-0.80 | -2.27 | 0.622 | (0.928)", "-0.41 | -1.17 | 0.156 | (0.479)", "0.00 | 0.00 | 0.000 | (0.325)", "0.25 | 0.71 | 0.053 | (0.282)", "0.50 | 1.42 | 0.204 | 0.147", "0.75 | 2.14 | 0.446 | 0.039", "1.00 | 2.85 | 0.770 | 0.000", "1.48 | 4.22 | (1.351) | 0.148", "1.97 | 5.60 | – | 0.601", "2.47 | 7.04 | – | 1.401", "3.00 | 8.55 | – | 2.602"]}, "repeats": {"HSE06_in_96_sites_at_one_k_point": {"level_above_valence_band_eV": 5.48, "distance_u½Å": 2.81, "relaxation_energies_eV": [1.03, 0.7], "barriers_eV": {"electron": 0.17, "hole": "over 2.5"}}, "HSE06_in_312_sites_at_one_k_point": {"note": "A relaxation energy is a rough one, from an extended curve.", "level_above_valence_band_eV": 5.47, "distance_u½Å": 2.98, "relaxation_energies_eV": [1.04, 0.89], "barriers_eV": {"hole": "over 2.5"}, "cross_sections_at_300_K_cm²": {"electron": 1.2e-20, "hole": "under 1e-24"}}}, "host_crystal": {"primitive_cell_Å": ["0.0000 5.0511 0.0000", "-0.0077 0.0000 5.0781", "5.2654 0.0000 -0.0080"], "supercell_matrix": [[-2, 1, -1], [1, -2, -1], [-1, -2, 1]], "nearest_image_Å": 12.5, "means_over_directions_in_r²SCAN": {"optical_permittivity": 4.88, "static_permittivity": 23.6, "mean_longitudinal_optical_phonon_meV": 83}, "masses_of_one_band_and_valley_in_HSE06": {"electron": {"density_of_states": 1.8, "harmonic_mean": 1.8}, "hole": {"density_of_states": 2.5, "harmonic_mean": 1.7}}}, "notes_on_the_results": {"notes_with_values_in_HSE06_unless_they_name_another_method": ["Si_Hf–W_Hf(-2) is never the lowest charge (a negative U), by at least 0.05 eV: -1 and -3 are equal at 5.06 eV from the valence band's edge.", "This Si_Hf–W_Hf(-3) lies 0.56 eV above the lowest that was found at that charge, and so is metastable. The level between the two charges' lowest states is at 5.01 eV from the valence band's edge.", "Si_Hf–W_Hf(-3) has opposed moments, and may be a broken-symmetry stand-in for its true spin state.", "In r²SCAN the level lies outside the gap, so one of the two charges would give up its carrier to a band.", "With no defect, this host traps electrons in HSE06, and this level is little deeper than that, if at all. "]}, "run_times": ["HSE06 relaxation and search for lower electronic states in our DFT code, 4 runs (144 atoms): 34 to 85 s each on one H100.", "HSE06 in our DFT code: both charges' relaxations, the points of both curves, and the searches for lower electronic states, 3 runs (96 to 312 atoms): 211 to 1,164 s each on one H100.", "HSE06 relaxation of the perfect supercell, and band edges in the primitive cell, in our DFT code, 2 runs (96 to 144 atoms): 12 to 24 s each on one H200.", "HSE06 electron–phonon couplings with the band edges in our DFT code, 2 runs (144 to 312 atoms): 113 to 574 s each on one H100.", "DD-r²SCAN in our DFT code: both charges' relaxations, the points of both curves, and the searches for lower electronic states (144 atoms): 339 s on one H100.", "DD-r²SCAN relaxation of the perfect supercell, and band edges in the primitive cell, in our DFT code (144 atoms): 24 s on one H200.", "HISS in our DFT code: both charges' relaxations, the points of both curves, and the searches for lower electronic states (144 atoms): 468 s on one H100.", "HISS relaxation of the perfect supercell, and band edges in the primitive cell, in our DFT code (144 atoms): 34 s on one H200.", "r²SCAN in our DFT code: both charges' relaxations, the points of both curves, and the searches for lower electronic states (144 atoms): 1,638 s on 32 vCPUs (AMD EPYC 9755).", "r²SCAN relaxation of the perfect supercell, and band edges in the primitive cell, in our DFT code (144 atoms): 17 s on 32 vCPUs (AMD EPYC).", "HSE06 relaxation of the perfect supercell, and band edges in the primitive cell, in our DFT code (312 atoms): 29 s on one H100.", "HSE06 search for the two states' crossing in all coordinates, in our DFT code (144 atoms): 1,282 s on one H100.", "two points in the RPA on HSE06's orbitals in our DFT code, in the small cell, 2 runs (96 atoms): 1,006 to 1,031 s each on one H100."]}